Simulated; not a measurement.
{"formula": "La2TaPt3Si4", "space_group": "P-4m2", "property": "orbital make-up of the electronic states", "method": {"name": "r²SCAN, with Löwdin's projections of the states", "program": "our DFT code", "known_error": "In our tests on 61 crystals, our DFT code and VASP agreed within 0.05 eV on a centre and 1 point on a share nine times in ten, but another choice of orbitals often changes a share by 10 to 60% of itself, and typically moves a centre by 0.1 eV, or by 0.3 for an early metal's d and 0.7 for a metal's p."}, "notes": ["Our DFT code projects the states on free atoms' orbitals, made orthogonal by Löwdin's method, and our own script averages over energy, so counts and shares are approximate.", "A shell's centre is the mean energy of the middle 80% of its filled states, over all its element's atoms, and its marks are the means around their 10% and 90% points. Its count includes its share of the bonds, so a formally empty shell has one too.", "Energies are from the Fermi level, and states are counted down to −12 eV, or −17 for La 5d, Ta 5d and Si 3p. A shell may have gaps between its marks, so its centre is a mean and needn't be a level. Weight in a distant band can pull a mark far out, and the centre too.", "Densities of states are of both spins, and are converged to about 5%, except beside narrow peaks and in dips. Those at the Fermi level are averaged over about 0.1 eV, so beside a steep edge they take in its tail.", "The rest of the states lies in shells that aren't named, such as most elements' outer s, or in no orbital, as between the atoms. Most metals' empty p shells aren't projected on, so their neighbours' counts and shares take in part of that weight.", "The d shell of La is wide enough to take in part of the neighbours' states, so its weight in the filled states and at the Fermi level can be too high.", "The f shell of La is empty in the free atom, so its count is mixed in from other states, and its weight in the filled states and at the Fermi level depends much on the projection.", "These states are calculated without spin–orbit coupling, which would split Pt 5d and Ta 5d."], "structure": {"cell": {"a": 4.263, "c": 10.318}, "sites": [["La", "2g", 0, 0.5, 0.263], ["Ta", "1a", 0, 0, 0], ["Pt", "1b", 0.5, 0.5, 0], ["Pt", "2g", 0, 0.5, 0.6153], ["Si", "1c", 0.5, 0.5, 0.5], ["Si", "1d", 0, 0, 0.5], ["Si", "2g", 0, 0.5, 0.8588]], "relaxed_in": "r²SCAN", "starting_structure": "a calculated one from the Alexandria database"}, "values": {"filled_shells": {"La 5d": {"electrons_per_atom": 2.2, "centre_eV": -3.04, "lower_mark_eV": -8.1, "upper_mark_eV": -0.6}, "La 4f": {"electrons_per_atom": 0.2, "centre_eV": -2.18, "lower_mark_eV": -5.9, "upper_mark_eV": -0.5}, "Ta 5d": {"electrons_per_atom": 4.0, "centre_eV": -2.45, "lower_mark_eV": -6.4, "upper_mark_eV": -0.6}, "Pt 5d": {"electrons_per_atom": 8.9, "centre_eV": -4.37, "lower_mark_eV": -6.3, "upper_mark_eV": -2.2}, "Si 3p": {"electrons_per_atom": 2.8, "centre_eV": -3.7, "lower_mark_eV": -6.9, "upper_mark_eV": -0.9}}, "states_at_the_fermi_level_per_eV_per_atom": 0.36, "mean_states_per_eV_per_atom_in_ranges_from_the_fermi_level": {"−1.5 to 0 eV": 0.47, "−0.3 to 0 eV": 0.22, "0 to 0.3 eV": 0.55, "0 to 1.5 eV": 0.46}, "shares_at_the_fermi_level_percent": {"Ta 5d": 40, "La 5d": 19, "Si 3p": 16, "Pt 5d": 14, "La 4f": 3, "the rest": 9}, "states_at_the_fermi_level_per_eV_per_atom_of_its_element": {"La 5d": 0.33, "La 4f": 0.051, "Ta 5d": 1.41, "Pt 5d": 0.16, "Si 3p": 0.14}}, "ground_state": {"method": "r²SCAN", "program": "our DFT code", "energy_above_hull_meV_per_atom": 55, "magnetic_order": "none"}, "notes_on_the_results": {"notes": ["Within 1.5 eV of the Fermi level the density of states, per eV and atom and averaged over about 0.1 eV, is highest (0.78) at +0.85 eV. It stays above half of that from +0.63 to +1.13 eV. Within 1.5 eV of the Fermi level it is lowest (0.13) at the upper end of that range."]}, "run_times": {"this_property": ["Our DFT code, r²SCAN single point with density of states (10 atoms, 256 k-points, 1,792-point k-mesh for the density of states): 25 s on 16 vCPUs (AMD EPYC)."]}}